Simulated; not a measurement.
{"formula": "GaAl3N4", "space_group": "Cm", "property": "a calculation that gave no result", "of": {"calculation": "a search for hops in a learned potential", "settings": {"ion": "Al", "by": "interstitial"}}, "method": {"name": "a search for hops in a learned potential, for the crystal as relaxed in r²SCAN", "program": "UPET 0.3.1, and the DFT code"}, "notes": ["The remaining notes are on the crystal's structure and ground state.", "The gap in r²SCAN is typically 20 to 30% too narrow, by our tests."], "structure": {"cell": {"a": 11.437, "b": 3.125, "c": 5.41, "beta": 118.23}, "sites": [["Ga", "2a", 0, 0, 0], ["Al", "2a", 0.2479, 0, 0.5825], ["Al", "2a", 0.4992, 0, 0.4999], ["Al", "2a", 0.7503, 0, 0.0836], ["N", "2a", 0.1937, 0, 0.1936], ["N", "2a", 0.4357, 0, 0.7633], ["N", "2a", 0.6886, 0, 0.6899], ["N", "2a", 0.9389, 0, 0.2791]], "relaxed_in": "r²SCAN", "starting_structure": "an ordered model of a disordered alloy, made by putting other elements into a structure from the Materials Project or the Crystallography Open Database and relaxing it with the learned potential PET-OMat"}, "ground_state": {"method": "r²SCAN", "program": "dft", "energy_above_hull_meV_per_atom": 5, "magnetic_order": "none"}, "notes_on_the_results": {"notes": ["No barrier is given for interstitial Al, since the search in the learned potential failed to reach the saddle of a hop that may decide the barrier, and a second search, in PET-OMat, gave no sound path either. So DFT had no sound path to calculate. The search ran in the learned potential PET-MAD, in a supercell of 72 atoms that repeats every 9.4 Å, with the crystal's lattice held. The interstitial and its saddles were then relaxed again in a cell of 288 atoms (13.8 Å), whose energies are given. The potential has no notion of charge. The interstitial can rest in several forms. Form A is at (0.84, 0.00, 0.51), with 3 N at 1.90 Å, 3 more N at 2.26 Å and 1 Ga at 2.56 Å. Form B, which is 0.01 eV higher, is a pair of Al atoms 2.46 Å apart that share one Al1 site. Form C, which is 0.05 eV higher, is a pair of Al atoms 2.46 Å apart that share one Al2 site. Form D, which is 0.12 eV higher, is at (0.59, 0.50, 0.77), with 3 N at 1.90 to 1.93 Å, 3 more N at 2.27 to 2.31 Å and 1 Ga at 2.33 Å. Energies are counted from the interstitial's lowest form. The interstitial's lowest hops are one from form A to form B, of 0.91 Å, with its saddle at 0.14 eV; one from form B to form C, in which 3 atoms move together, by 1.96, 1.77 and 0.91 Å, at 0.16 eV (1.80 in the smaller cell); one from form C to form D, of 0.91 Å, at 0.22 eV; one from form B to form B, in which 4 atoms move together, by 2.18, 2.18, 0.91 and 0.91 Å, at 1.36 eV (1.85 in the smaller cell); one from form A to form B, in which 3 atoms move together, by 2.18, 2.05 and 0.91 Å, at 1.36 eV (1.85 in the smaller cell). Of 40 candidate hops, 32 were followed to a saddle. As the potential relaxes them, without DFT, the hops that it followed to a saddle cross the crystal along b at 1.36 eV, which is at best an upper limit. That figure doesn't count as a value. Halfway along, and roughly relaxed by the potential in the smaller cell, one hop whose saddle wasn't reached lies at 1.90 eV. The search broke down there, so that is no result. Its band had its highest image at 1.42 eV when given up, which is no result either. The search was then repeated with PET-OMat as the potential. As the potential relaxes them, without DFT, the hops that it followed to a saddle cross the crystal along b at 1.14 eV, which fails a check and may be far off. That figure doesn't count as a value. As the potential relaxes it, a form of the interstitial has equivalent places 0.5 Å apart, which the search counts as one. No saddle was sought for the step between them, so if the path needs that step, the barrier may be higher. Halfway along, and roughly relaxed by the potential in the smaller cell, one hop whose saddle wasn't reached lies at 1.41 eV. The search broke down there, so that is no result. Its band had its highest image at 11.38 eV when given up, which is no result either. Every barrier, place, length and energy here, but the perfect crystal's, comes from structures that the learned potential relaxed and DFT didn't. Fixed settings of the search for hops, unless a run says otherwise: BFGS relaxes the defect's forms to 0.015 eV/Å or for 150 steps, whichever comes first. A band starts with 5 to 9 images between its ends, and has springs of 1 eV/Å² and the improved tangent. FIRE moves it to 0.3 eV/Å or for 25 steps, and then, with its top image climbing and looser limits for the others, to 0.04 eV/Å or for 80 steps. A band that passes a resting place is split there. A top image that hasn't settled is then moved on its own, by BFGS. A hop is given up if its ends relax to other places, if over 0.12 eV/Å is left on its top image, or if an atom jumps over 2.2 Å between images. In a larger cell BFGS relaxes each form and saddle to 0.01 eV/Å or for 110 steps, with a saddle kept from moving along its band. Any band still running 120 minutes into the search is stopped, and so is any relaxation at 180 minutes. Within one search, any second potential only recalculates the energies, with no atom moved, and its figures aren't given here."]}, "run_times": {"this_calculation": ["The learned potential PET-MAD, relaxations and nudged elastic bands for an interstitial's hops (73 atoms, at least 32 paths, minima and saddles relaxed again with 289 atoms): 69 min on 16 vCPUs (Intel Xeon).", "The learned potential PET-OMat, relaxations and nudged elastic bands for an interstitial's hops (73 atoms, at least 4 paths, minima and saddles relaxed again with 289 atoms): 2.0 h on 16 vCPUs (AMD EPYC).", "Together these used 51 vCPU-hours."]}}